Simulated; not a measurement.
{"kind": "a ferroelectric domain wall in a random alloy", "material": "Al₀.₆₆₇Mg₀.₁₆₇Hf₀.₁₆₇N", "phase": "wurtzite (P6₃mc), whose non-polar parent has flat hexagonal layers. That phase is assumed, and needn't be the stable one, nor switch in practice", "condition": "on its own relaxed lattice", "wall": "180° wall on (10-10), the zigzag inversion boundary IDB*", "method": "Plane-wave PAW DFT at 0 K, with no applied field and no zero-point energy, in the DFT code, whose builds are named with the runs below. The main method is r²SCAN+rVV10, on whose forces the structures were relaxed. The periodic cell has 216 sites and two walls, and is 25 Å long. It holds one random arrangement (number 1), with the guests spread evenly over the planes, and its lattice is the single domain's, relaxed in the host's shape. The wall's energy is the mean of four walls, from two cells in which the domains have changed places, so that the alloy's local preference for either domain cancels. One wall was then put at four places, 2.8 Å apart, which climbing elastic bands join, with the wall held flat, so that all the rows of atoms in one plane reverse together. A wall that moves row by row meets lower barriers. The learned potential PET-MAD proposed starts and steps. It relaxed 6 shaken copies of each single domain, 11 of each place of the wall and several starting paths for each band, and DFT tried the lowest. A copy of a single domain in which a row had reversed wasn't counted, though in a rich alloy one can be lower. The values in r²SCAN, PBEsol, LDA and HSE06 are single points on the main method's structures, stretched as each one's lattice of the pure host is, which tend to agree better than separate relaxations would. In a rich alloy the pure host's stretch leaves the other methods under stress. The DFT code's energies are on a shifted 2×2×1 k-mesh, at a cutoff of 540 eV (510 in HSE06). Its search for lower electronic states was on for each of those points, which were closed shells, without spin.", "numerical_checks": "One arrangement in a small cell is only a sample. Along one series of AlScN the wall's energy strayed from a smooth trend by up to about 20%. Barriers hold only for the cell that is named, since in AlN eight lone defects' effects on one changed by 100% of their mean size, on average, in a cell of twice the area.", "series": ["The 180° wall on (10-10), the zigzag inversion boundary IDB*, in AlN alloyed with Mg and Hf in the ratio 1:1, in arrangement 1, changing the share of its Al that is replaced", "The 180° wall on (10-10), the zigzag inversion boundary IDB*, in AlN with about 33% of its Al replaced, in arrangement 1, changing the guests"], "lab_check": "No measured barrier or binding energy was found, nor any directly measured wall energy, so those are unchecked. The main method met five of six marks on walls' structure and gap, which were set beforehand. At GaN's (10-10) wall one domain's Ga layers lie 7.5 pm along c from the other's N layers, against a measured 8 ± 1 (7% less), and the wall expands by 4.7 pm, against 0 ± 4, which is the miss (1.7% of the planes' spacing; Labat et al., doi:10.1021/acsnano.5b03857). That plane is lower than (11-20), as is seen. The gap there is unchanged within 0.4%, where luminescence suggests a fall of 0.55% (arXiv:1607.04036). That met its mark only barely, so small changes of a gap shouldn't be trusted. In GaN with 31% Sc, the steps between facing columns are 2% larger for the metals, and 15% smaller for N, than those imaged in a film that its authors modelled at that share (arXiv:2312.08645).", "wall_energy_mJ_per_m2": {"r²SCAN+rVV10": 179, "r²SCAN": 171, "PBEsol": 170, "LDA": 179, "HSE06": 167}, "mean_barrier_of_the_three_steps_in_both_directions_mJ_per_m2": {"r²SCAN+rVV10": 314, "r²SCAN": 314, "PBEsol": 286, "LDA": 298, "HSE06": 308}, "agreement": "The methods agree on the sign of the wall's energy, and span 7% of the largest value. The methods agree on the sign of the mean barrier to one step of the wall, and span 9% of the largest value.", "frame": "The wall lies in the xy plane, with the domain A above it and B below, and a step moves it upwards, so that B grows. From the non-polar parent, A's cations are shifted against its anions towards +x, and B's towards −x, and at a 90° wall both towards +z as well. A row is a line of atoms along x.", "steps": [{"band": 1, "cations_in_the_rows_that_reverse": {"Al": 8, "Mg": 2, "Hf": 2}, "barrier_upwards_and_downwards_eV": {"r²SCAN+rVV10": [1.935, 2.162], "r²SCAN": [1.953, 2.18], "PBEsol": [1.77, 1.998], "LDA": [1.802, 2.021], "HSE06": [1.898, 2.143]}}, {"band": 2, "cations_in_the_rows_that_reverse": {"Al": 8, "Mg": 2, "Hf": 2}, "barrier_upwards_and_downwards_eV": {"r²SCAN+rVV10": [1.745, 1.773], "r²SCAN": [1.754, 1.779], "PBEsol": [1.611, 1.638], "LDA": [1.646, 1.68], "HSE06": [1.7, 1.743]}}, {"band": 3, "cations_in_the_rows_that_reverse": {"Al": 8, "Mg": 2, "Hf": 2}, "barrier_upwards_and_downwards_eV": {"r²SCAN+rVV10": [1.929, 1.885], "r²SCAN": [1.932, 1.868], "PBEsol": [1.762, 1.69], "LDA": [1.813, 1.765], "HSE06": [1.887, 1.831]}}], "in_r²SCAN+rVV10": {"lattice_Å": {"a": 3.244, "c": 4.996}, "shift_between_the_domains_as_a_share_of_the_pure_host's": 0.907, "wall's_area_in_the_cell_Å2": 97.2, "pure_host's_wall_energy_mJ_per_m2": 257, "bonds_and_charges": {"about": "An ion's neighbours are the counter-ions within 1.27 times the mean of its three shortest bonds.", "in_a_single_domain": {"Al": {"ions_by_number_of_neighbours": {"4": 72}, "shortest_mean_longest_bond_Å": [1.793, 1.908, 2.025], "least_and_most_Bader_charge": [2.48, 2.5]}, "N": {"least_and_most_Bader_charge": [-2.5, -1.85]}, "Mg": {"ions_by_number_of_neighbours": {"4": 18}, "shortest_mean_longest_bond_Å": [1.979, 2.063, 2.22], "least_and_most_Bader_charge": [1.69, 1.7]}, "Hf": {"ions_by_number_of_neighbours": {"4": 17, "5": 1}, "shortest_mean_longest_bond_Å": [1.949, 2.052, 2.436], "least_and_most_Bader_charge": [2.3, 2.36]}}, "within_2.9_Å_of_the_walls": {"Al": {"ions_by_number_of_neighbours": {"4": 32}, "shortest_mean_longest_bond_Å": [1.788, 1.904, 2.075], "least_and_most_Bader_charge": [2.49, 2.51]}, "N": {"least_and_most_Bader_charge": [-2.51, -1.92]}, "Mg": {"ions_by_number_of_neighbours": {"4": 8}, "shortest_mean_longest_bond_Å": [1.984, 2.07, 2.545], "least_and_most_Bader_charge": [1.69, 1.7]}, "Hf": {"ions_by_number_of_neighbours": {"4": 7, "5": 1}, "shortest_mean_longest_bond_Å": [1.945, 2.056, 2.363], "least_and_most_Bader_charge": [2.31, 2.37]}}}}, "gap_on_the_k-mesh,_which_misses_Γ,_in_a_single_domain_and_with_the_walls_eV": {"r²SCAN+rVV10": [2.89, 2.95], "HSE06": [3.71, 3.77]}, "structure_in_r²SCAN+rVV10": {"about": "The atoms within 2.9 Å of the plane where the domains were joined, in Å.", "cell": [[9.992, 0.0, 0.0], [0.0, 9.732, 0.0], [-0.011, 1.575, 25.325]], "atoms": ["Al -0.318 6.338 -1.901", "N 2.817 6.583 -1.881", "Al -0.244 -0.017 -1.900", "N 2.574 -0.176 -1.972", "Al -0.351 3.314 -1.915", "N 2.852 3.281 -2.048", "Al 4.637 6.410 -1.823", "N 7.744 6.319 -1.936", "Mg 4.667 -0.042 -1.830", "N 7.794 0.116 -1.788", "Al 4.698 3.258 -1.912", "N 7.716 3.234 -1.921", "Al 2.096 8.002 -1.050", "N 0.025 8.047 -0.935", "Hf 2.221 1.632 -1.086", "N 0.182 1.643 -1.170", "Mg 2.249 4.894 -0.981", "N 0.097 4.831 -0.898", "Hf 7.386 8.053 -0.918", "N 5.347 7.962 -0.909", "Al 7.166 1.713 -0.958", "N 5.252 1.708 -0.945", "Al 7.141 4.763 -1.025", "N 5.227 4.830 -1.005", "Al 0.302 8.055 0.986", "N 2.215 7.999 0.860", "Mg 0.117 1.649 0.936", "N 2.235 1.586 0.912", "Al 0.411 4.810 0.971", "N 2.254 4.921 1.033", "Al 5.296 8.084 0.984", "N 7.247 8.177 1.143", "Al 5.368 1.668 0.940", "N 7.376 1.599 0.945", "Al 5.222 4.740 0.896", "N 7.202 4.695 0.859", "Hf 2.733 9.710 1.886", "N -0.227 9.578 1.974", "Mg 2.825 3.237 1.915", "N -0.279 3.365 1.954", "Al 2.833 6.431 1.795", "N -0.226 6.469 1.889", "Al 7.893 9.805 1.902", "N 4.823 9.735 1.836", "Al 7.841 3.204 1.889", "N 4.847 3.186 1.773", "Hf 7.755 6.331 1.869", "N 4.816 6.450 1.811"]}, "run_times": ["r²SCAN+rVV10 relaxation of the unit cell, with starts or steps proposed by the learned potential PET-MAD, and its Berry phases (4 atoms): 26 s on 8 vCPUs (AMD EPYC).", "r²SCAN+rVV10 relaxations and elastic bands of a clean wall in the DFT code, with starts or steps proposed by the learned potential PET-MAD (36 atoms): 259 s on 8 vCPUs (AMD EPYC).", "r²SCAN+rVV10 single points, with a search for lower electronic states (36 atoms): 39 s on 8 vCPUs (AMD EPYC).", "r²SCAN+rVV10 relaxations of the alloy's two single domains, in the DFT code, with starts or steps proposed by the learned potential PET-MAD (216 atoms): 475 s on 16 vCPUs (AMD EPYC).", "r²SCAN+rVV10 relaxations of the alloy with the wall at one place, in the DFT code, with starts or steps proposed by the learned potential PET-MAD, 5 runs (216 atoms): 284 to 371 s each on 16 vCPUs (AMD EPYC).", "r²SCAN+rVV10 elastic bands of one step of the wall, in the DFT code, with starts or steps proposed by the learned potential PET-MAD, 3 runs (216 atoms): 1,329 to 1,918 s each on 16 vCPUs (AMD EPYC).", "r²SCAN+rVV10 single points, with a search for lower electronic states (216 atoms): 1,882 s on 16 vCPUs (AMD EPYC).", "r²SCAN relaxation of the unit cell, with starts or steps proposed by the learned potential PET-MAD, and its Berry phases (4 atoms): 22 s on 8 vCPUs (AMD EPYC).", "r²SCAN single points, with a search for lower electronic states (216 atoms): 1,608 s on 16 vCPUs (AMD EPYC).", "PBEsol relaxation of the unit cell, with starts or steps proposed by the learned potential PET-MAD, and its Berry phases (4 atoms): 20 s on 8 vCPUs (AMD EPYC).", "PBEsol single points, with a search for lower electronic states (216 atoms): 467 s on 16 vCPUs (AMD EPYC).", "LDA relaxation of the unit cell, with starts or steps proposed by the learned potential PET-MAD, and its Berry phases (4 atoms): 17 s on 8 vCPUs (AMD EPYC).", "LDA single points, with a search for lower electronic states (216 atoms): 541 s on 16 vCPUs (AMD EPYC).", "HSE06 relaxation of the unit cell, with starts or steps proposed by the learned potential PET-MAD (4 atoms): 19 s on 8 vCPUs (AMD EPYC).", "HSE06 single points, with a search for lower electronic states (216 atoms): 187 s on one H200."]}